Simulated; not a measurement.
{"formula": "Hf2Co2Ir2GaAl", "space_group": "P-4m2", "property": "relaxed structure and formation energy", "method": {"name": "r²SCAN", "program": "dft", "known_error": "On magnetic metals in our tests, it missed measured formation enthalpies by 0.08 eV per atom and volumes by 2% on average. Its competing phases and elements may have used any of our builds. Put on one zero, their energies agreed within 0.13 meV per atom in nine of ten, but about one magnetic run in fifty ended in another state."}, "notes": ["A learned potential took the relaxation's first steps, and DFT finished it. No distortion of lower symmetry was looked for, except any that an order of spins or orbitals brings, so the crystal may be unstable against one.", "The values with spin–orbit coupling rest on a further run, with no atom moved and the spins started along c. All the others leave it out.", "The hull is built from a list of measured and predicted phases of these elements, in the same method. Most of those were relaxed by a learned potential and then loosely by DFT, which in a few left the potential's cell as it was.", "In our tests the cohesive energies of 22 transition metals missed by 0.4 eV per atom on average, and a compound carries its elements' errors in proportion.", "The states at the Fermi level are averaged over about 0.1 eV.", "A label such as Hf1 counts that element's sites, in the structure's order.", "Our list of phases has no other structure of this formula, so none was compared.", "r²SCAN puts the magnetic metals Cr, Fe and Co too low in energy beside many of their compounds, so one that has been made can seem unstable, most of all where that element is among its competing phases. In our tests, the formation energies of CoSb, Co₂P, Zr₂Co, HfCo₂, FeGe, FeSi and Cr₃Si lay about 0.1 to 0.2 eV per atom above measured ones, but those of Pt's alloys with Cr or Fe (CrPt₃, FePt, FePt₃ and Fe₃Pt) lay about as far below.", "r²SCAN can give a metal moments that are too large, or that the real one lacks, and can choose the wrong order."], "values": {"formation_energy_eV_per_atom": -0.783, "energy_above_hull_meV_per_atom": 0, "cohesive_energy_eV_per_atom": 6.14, "band_gap_eV": 0.0, "states_at_fermi_level_per_eV_per_atom": 0.27, "unenhanced_sommerfeld_coefficient_mJ_per_K2_per_mol_of_atoms": 0.65, "density_g_per_cm3": 13.37, "volume_Å3_per_atom": 14.85, "magnetic_order": "antiferromagnetic", "kind_of_order_is_decided_in_this_method": true, "net_moment_μB_per_formula_unit": 0.0, "formation_energy_with_spin_orbit_eV_per_atom": -0.783, "band_gap_with_spin_orbit_eV": 0.0, "states_at_fermi_level_with_spin_orbit_per_eV_per_atom": 0.27, "dimensions_of_bonding": 3, "is_polar": false, "nearest_neighbours_Å": {"Hf–Ir": 2.67, "Ir–Al": 2.67, "Co–Ga": 2.68, "Hf–Co": 2.68}, "neighbours": {"Hf1": "4 Co at 2.68 Å, 4 Ir at 2.69 Å, 4 Ga at 3.10 Å and 2 Al at 3.10 Å", "Hf2": "4 Ir at 2.67 Å, 4 Co at 2.68 Å, 4 Al at 3.10 Å and 2 Ga at 3.10 Å", "Co": "4 Hf at 2.68 Å, 2 Al at 2.68 Å, 2 Ga at 2.68 Å and 6 Ir (1 at 3.08, 4 at 3.10 and 1 at 3.12 Å)", "Ir": "4 Hf (2 at 2.67 and 2 at 2.69 Å), 2 Al at 2.67 Å, 2 Ga at 2.69 Å and 6 Co (1 at 3.08, 4 at 3.10 and 1 at 3.12 Å)", "Ga": "4 Co at 2.68 Å, 4 Ir at 2.69 Å and 6 Hf at 3.10 Å", "Al": "4 Ir at 2.67 Å, 4 Co at 2.68 Å and 6 Hf at 3.10 Å"}, "lowest_mixture_of_other_formulas": [{"formula": "HfCoIrAl", "space_group": "F-43m", "share_of_atoms": 0.5, "formation_energy_eV_per_atom": -0.865, "structure_is_from": "OQMD"}, {"formula": "HfCoIrGa", "space_group": "F-43m", "share_of_atoms": 0.5, "formation_energy_eV_per_atom": -0.699, "structure_is_from": "OQMD"}], "energy_above_that_mixture_meV_per_atom": -1}, "structure": {"cell": {"a": 4.378, "c": 6.197}, "sites": [["Hf", "1a", 0, 0, 0], ["Hf", "1c", 0.5, 0.5, 0.5], ["Co", "2g", 0, 0.5, 0.2505], ["Ir", "2g", 0, 0.5, 0.7469], ["Ga", "1b", 0.5, 0.5, 0], ["Al", "1d", 0, 0, 0.5]], "relaxed_in": "r²SCAN", "before_relaxation": {"source": "a calculated one from the Open Quantum Materials Database", "space_group": "P-4m2", "cell": {"a": 4.39, "c": 6.213}, "sites": [["Hf", "1a", 0, 0, 0], ["Hf", "1c", 0.5, 0.5, 0.5], ["Co", "2g", 0, 0.5, 0.2508], ["Ir", "2g", 0, 0.5, 0.7467], ["Ga", "1b", 0.5, 0.5, 0], ["Al", "1d", 0, 0, 0.5]]}}, "notes_on_the_results": {"notes": ["The formation energy is relative to hcp Hf, ferromagnetic fcc Co (lower in r²SCAN than its usual form), fcc Ir, α-Ga and fcc Al.", "Its electrons could fill whole bands, but these overlap the next by at least 1.52 eV."]}, "run_times": {"relaxation_and_ground_state": ["The learned potential PET-OMat, first guess at the structure, which DFT may not use (8 atoms): 14 s on 4 vCPUs (AMD EPYC).", "r²SCAN single point, 7 runs: from 13 s (8 atoms, 256 k-points, light settings) to 44 s (16 atoms, 128 k-points, spin-polarised, light settings) on 4 vCPUs (AMD EPYC), summing to 3.3 min.", "r²SCAN single point, 5 runs (spin-polarised): from 18 s (16 atoms, 128 k-points, light settings) to 32 s (16 atoms, 384 k-points) on 16 vCPUs (AMD EPYC), summing to 2.0 min.", "r²SCAN relaxation, 4 runs (spin-polarised): from 11 s (8 atoms, 288 k-points, 4 steps) to 32 s (16 atoms, 144 k-points, 5 steps) on 16 vCPUs (AMD EPYC), summing to 93 s.", "r²SCAN single point (32 atoms, 4×4×4 k-mesh, spin-polarised, light settings): 43 s on 16 vCPUs (AMD EPYC).", "r²SCAN single point with band energies (8 atoms, 720 k-points, bands at 318 k-points, spin-polarised): 39 s on 16 vCPUs (AMD EPYC).", "r²SCAN single point with density of states (8 atoms, 245 k-points, 1,960-point k-mesh for the density of states, spin-polarised): 16 s on 16 vCPUs (AMD EPYC).", "r²SCAN+SOC single point with density of states (8 atoms, 245 k-points, 1,960-point k-mesh for the density of states): 40 s on 16 vCPUs (AMD EPYC).", "Together these used 1.8 vCPU-hours."]}}